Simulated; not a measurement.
{"formula": "BaSb2Te4", "space_group": "Cmcm", "property": "refractive index and optical absorption", "method": {"name": "r²SCAN+rVV10 by independent particles, moved to HSE06's gap, without excitons, local fields, phonons or spin–orbit coupling", "program": "dft", "known_error": "In our test on PbTe, whose gap spin–orbit coupling nearly closes, this method falsely made it a solar cell of 28% efficiency."}, "notes": ["If p, d or f levels of Sb and Te form a band edge, spin–orbit coupling mixes them, which can shrink the spread between polarisations.", "Coordinates of k are in the reciprocal axes of the conventional cell.", "The remaining notes are on the crystal's structure and ground state.", "Without spin–orbit coupling, a narrow gap in r²SCAN+rVV10 of a compound of Sb, Te, Hg or Tl can be too wide as well as too narrow.", "With spin–orbit coupling a gap in r²SCAN+rVV10 is usually too narrow, so it needn't be nearer the real one than the gap without."], "caution": "Some of these results are doubtful; see the notes after them.", "values": {"refractive_index_at_long_wavelengths": 4.88, "electronic_permittivity": 23.8, "refractive_index_at_589_nm": 4.94, "refractive_index_at_589_nm_by_polarisation": {"along a": 4.05, "along b": 4.29, "along c": 6.34}, "birefringence_at_long_wavelengths": 0.903, "birefringence_at_589_nm": 2.292, "abbe_number": null, "onset_of_direct_absorption_at_1_per_μm_eV": 0.58, "onset_above_band_gap_eV": 0.17, "onset_of_direct_absorption_at_10_per_μm_eV": 1.02, "direct_absorption_at_589_nm_per_μm": 62, "efficiency_of_an_ideal_solar_cell_0.5_μm_thick_by_direct_absorption_percent": 10.1}, "structure": {"cell": {"a": 4.469, "b": 14.437, "c": 15.319}, "sites": [["Ba", "4c", 0, 0.108, 0.25], ["Sb", "8f", 0, 0.3651, 0.0664], ["Te", "4a", 0, 0, 0], ["Te", "4c", 0, 0.4335, 0.25], ["Te", "8f", 0, 0.2694, 0.6117]], "relaxed_in": "r²SCAN+rVV10", "starting_structure": "a calculated one from the Alexandria database"}, "ground_state": {"method": "r²SCAN+rVV10", "program": "dft", "energy_above_hull_meV_per_atom": 67, "magnetic_order": "none"}, "notes_on_the_results": {"notes": ["Spin–orbit coupling takes much of HSE06's gap, so this spectrum, which lacks it, may be far from the real one.", "Every transition is moved up by 0.16 eV, which makes the least direct gap 0.42 eV, as in HSE06. That is also its band gap.", "The transition across r²SCAN+rVV10's least direct gap, at the zone-boundary point k = (0, 1, 0), is allowed: its Kane energy 2|p|²/m is 1.51 eV, as a mean over polarisations (0.00 along a, 1.9 along b and 2.6 along c). That is summed over the 2 transitions within about 0.03 eV of the lowest. Another strong transition lies only 0.14 eV higher, and isn't counted.", "Some polarisation reaches 1 per μm at 0.57 eV, and at 0.67 eV all of them do, a spread of 0.10 eV. By axis, it is first reached at 0.57 eV along a, 0.58 eV along b and 0.67 eV along c.", "Up to 7 eV, the mean ε₂, smoothed by 0.1 eV, has peaks of 17 at 1.2 eV and 33 at 2.4 eV.", "Light of 589 nm lies above the direct gap, so the index there is the real part of a complex one, which we haven't tested and which can change fast with the wavelength. The mean index doesn't rise from 656 nm to 486, where it is 5.44 and 4.00, so it has no Abbe number.", "Sunlight (AM1.5G) offers 66.8 mA/cm² above the band gap of 0.42 eV, of which a film 500 nm thick on a mirror, with no reflection at its front, absorbs 64.0. With only the radiative loss of a perfect absorber with that gap, a film's efficiency would be 10.1%.", "Spin–orbit coupling, which is left out, narrows the least direct gap by 0.36 eV, and may move the onsets by as much. A solar cell's efficiency could be far from this one.", "Spin–orbit coupling may invert these bands, which would make this spectrum's edge false.", "The onsets share the error of HSE06's gap. In our tests on 27 semiconductors to which it gave under 1 eV, HSE06 missed the measured gap by 0.2 eV on average."]}, "run_times": {"this_property": ["HSE06 single point with band energies, 2 runs (14 atoms, 48 k-points): 29 s (bands at 1 k-point) and 38 s (bands at 4 k-points) on 32 vCPUs (AMD EPYC).", "r²SCAN+rVV10 single point with independent-particle optics (14 atoms, 80 k-points, 40-point k-mesh for the optics, 199 bands, k·p interpolation between the k-points): 2.0 min on 4 vCPUs (AMD EPYC).", "r²SCAN+rVV10 single point with independent-particle optics (14 atoms, 80 k-points, 1 k-point for the optics, 30 empty bands): 81 s on 4 vCPUs (AMD EPYC).", "Together these used 49 vCPU-minutes."]}}